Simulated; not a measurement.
{"formula": "Mg2InTaN4", "space_group": "I-42m", "property": "band gap", "method": {"name": "HSE06, without phonons or spin–orbit coupling, but for the values that name the coupling", "program": "dft", "known_error": "In our tests on 150 semiconductors to which it gave 1 to 4 eV, HSE06 missed the measured gap by 0.3 eV on average, and was up to about 1 eV too narrow in ionic ones."}, "notes": ["HSE06's band edges were sought on its k-mesh, at points where the ground state's bands lie at or near their edges, and where its own levels pointed to a narrower gap. So a place that symmetry doesn't fix is usually taken from those bands, and is only rough.", "The change that spin–orbit coupling makes to the gap is from HSE06 made self-consistent with it.", "Coordinates of k are in the reciprocal axes of the conventional cell."], "structure": {"cell": {"a": 4.803, "c": 9.515}, "sites": [["Mg", "4d", 0, 0.5, 0.25], ["In", "2a", 0, 0, 0], ["Ta", "2b", 0, 0, 0.5], ["N", "8i", 0.2306, 0.2306, 0.3781]], "relaxed_in": "r²SCAN", "starting_structure": "a calculated one from the Alexandria database"}, "values": {"band_gap_eV": 3.16, "gap_type": "indirect", "valence_top_at": "zone-boundary point k = (0.5, 0.5, 0)", "conduction_bottom_at": "near k = (0, 0, 0.11)", "least_direct_gap_eV": 3.74, "least_direct_gap_at": "near k = (0, 0, 0.56)", "band_gap_with_spin_orbit_eV": 3.16, "least_direct_gap_with_spin_orbit_eV": 3.66}, "ground_state": {"method": "r²SCAN", "program": "dft", "energy_above_hull_meV_per_atom": 66, "band_gap_eV": 2.43, "band_gap_with_spin_orbit_eV": 2.44, "magnetic_order": "none"}, "run_times": {"this_property": ["HSE06 single point with band energies, 2 runs (8 atoms): 11 s (32 k-points, bands at 2 k-points) and 13 s (75 k-points, bands at 7 k-points) on 16 vCPUs (AMD EPYC).", "HSE06+SOC single point with band energies (8 atoms, 32 k-points, bands at 2 k-points): 43 s on 16 vCPUs (AMD EPYC).", "Together these used 18 vCPU-minutes."]}}